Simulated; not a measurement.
{"property": "binding of a point defect to a dislocation", "host": "C", "host_structure": "diamond-cubic", "dislocation": "90° Shockley partial", "burgers_vector": "1/6⟨112⟩, 1.45 Å long", "line": "⟨110⟩", "glide_plane": "{111}", "form": "glide set, with the double-period reconstruction", "defect": "interstitial B", "series": ["Interstitials at the 90° Shockley partial (double period) in diamond, by defect", "Interstitial B at the dislocations of diamond, by dislocation", "Interstitial B at the 90° Shockley partial (double period) in diamond-cubic elements, by host"], "definition": "The defect's energy in the perfect crystal less that at its best place found at the core, each over the same cell without it, so that a positive value means attraction. The defect is defined by the atoms added and removed, and may take any shape. The main value has the Fermi level at the middle of each method's own gap, and on each side the charge that HSE06 makes stable there, among those found. The cores' own bands keep their filling.", "cell": "A periodic cell of 576 atoms, 10.1 Å long along the line, has two straight dislocations of opposite sign, joined by a ribbon of intrinsic stacking fault. Each lies 12 Å from the nearest other, and the cell was strained to cancel its mean stress, except along the line. One dislocation takes the defect.", "method": "Plane-wave PAW DFT in our DFT code, at 0 K, with no vibrations or spin–orbit coupling. Every run has a cutoff of 330 eV (the middle of its fade, and below the program's default for many elements) and Gaussian smearing of 0.01 eV. r²SCAN relaxed the structures, at its own lattice. The values in HSE06 and a dielectric-dependent r²SCAN hybrid (17.3% exact exchange, which is 1/ε∞ in r²SCAN) are single points on those. Each supercell's energy follows our DFT code's search for lower electronic states, magnetic ones included. The reference is a perfect supercell of 576 atoms with the same length along the line. Forces are under 0.02 eV/Å, at the k-point (¼, ¼, ¼). Charged cells have Kumagai and Oba's correction, with r²SCAN's static permittivity (a mean of 5.8), and the two cells are aligned by the potential at the atoms farthest from the cores. A charge counts only where our own test finds its carriers bound to the defect, and not spread through the cell or along a core. A carrier that only a hybrid's own relaxation would trap is missed.", "search": "At the core the learned potential PET-MAD made 96 relaxations, from unlike hollows and other places and from random leaps. At each charge of the main search another learned potential relaxed 76 starts. In 296 more in all, the interstitial had changed places with a near atom. DFT relaxed 27 structures: the lowest of those, and at other charges its own lowest. The perfect crystal was searched likewise, with 21 in DFT.", "known_errors": "This kind of calculation missed its small check against measurements. In Si, r²SCAN binds neutral O 44% and neutral B 90% more strongly than measured, and neutral Au 53% more weakly, though measurements average over sites. A weaker check of sites, mostly against images of nitride alloys, passed with 9 of 10: in eight cases in GaN, AlN and diamond (four from one experiment) r²SCAN puts the solute on the observed side of the core, as its size alone would, and in GaN it picks the dislocation that gathers more Al, but not the one that gathers more Mg. Binding energies in other hosts, and the charge levels, are unchecked. In 15 repeats, a cell with 1.8 times the atoms changed r²SCAN's binding by 0.025 eV (3%) on average, and by up to 0.08 eV (20%) for a charged dopant in GaAs. In 5, a longer line changed it by 0.016 eV (1%) on average. In 29 random cases, two searches from different seeds, one twice as wide and neither with exchanges of atoms, gave main values within 0.05 eV in 25. For a vacancy and an interstitial in SiC they differed by 0.6 and 0.7 eV (19 and 66%). In 6 cases the energy at some charge differed by over 0.1 eV, so the other charges and the levels are less sure. On 67 bindings in 14 semiconductors, r²SCAN in VASP differed by 0.024 eV (2%) on average, and at most by 0.18 eV (43%), for Cu in InP. That leaves out five in which VASP ended in another spin state, and those in which it gave no value. In 58 tests of r²SCAN, PBEsol and RPBE on small cells, these settings gave forces within 0.5% of those at 600 eV with the default cores.", "charge": {"at_the_core": -1, "in_the_perfect_crystal": -1}, "binding_energy_eV": {"r²SCAN": 7.42, "HSE06": 7.41, "dielectric-dependent r²SCAN hybrid": 7.54}, "agreement": "All find attraction. They span 0.13 eV, or 2% of their mean size.", "by_charge": {"+3": {"r²SCAN at the core": "not calculated", "r²SCAN in the perfect crystal": "10 C at 1.60–1.87 Å, 0.0 μB, and metastable, as freeing carriers to a band gains 2.56 eV"}, "+2": {"r²SCAN at the core": "not calculated", "r²SCAN in the perfect crystal": "leaves holes in a band"}, "+1": {"r²SCAN at the core": "3 C at 1.46–1.53 Å, 0.0 μB", "r²SCAN in the perfect crystal": "4 C at 1.49–1.62 Å, 0.0 μB", "binding_eV": {"r²SCAN": 7.12, "HSE06": 7.25}}, "0": {"r²SCAN at the core": "5 C at 1.54–1.88 Å, 1.0 μB", "r²SCAN in the perfect crystal": "5 C at 1.53–1.90 Å, 1.0 μB", "binding_eV": {"r²SCAN": 7.25, "HSE06": 7.3}}, "−1": {"r²SCAN at the core": "4 C at 1.61–1.62 Å, 0.0 μB", "r²SCAN in the perfect crystal": "4 C at 1.59–1.62 Å, 0.0 μB", "binding_eV": {"r²SCAN": 7.42, "HSE06": 7.41}}, "−2": {"r²SCAN at the core": "4 C at 1.54–1.64 Å, 1.0 μB", "r²SCAN in the perfect crystal": "4 C at 1.59–1.61 Å, 1.0 μB, and metastable, as freeing carriers to a band gains 0.12 eV"}, "−3": {"r²SCAN at the core": "4 C at 1.54–1.64 Å, 0.0 μB, but not stable while the clean core is neutral, so the core itself may hold these carriers", "r²SCAN in the perfect crystal": "4 C at 1.59–1.61 Å, 0.0 μB, and metastable, as freeing carriers to a band gains 1.01 eV"}}, "charge_levels": {"about": "Transitions between the charges that count, in eV above the perfect crystal's valence edge, so with no shallow, hydrogen-like ones. HSE06 has only the charges that r²SCAN makes stable in or near its gap, at the core or in the crystal. The core's are given only within the window in which the clean core stays neutral, as judged by the clean array's bands and by opening a bond to trap two carriers.", "r²SCAN": {"crystal's_gap": 4.38, "in_the_perfect_crystal": {"+1/0": 0.69, "0/−1": 1.94}, "window": [0.01, 3.88], "at_the_core": {"+1/0": 0.56, "0/−1": 1.78, "−1/−2": 3.45}, "binding_eV_with_the_Fermi_level_at_the_window's_ends": [7.12, 7.85]}, "HSE06": {"crystal's_gap": 5.29, "in_the_perfect_crystal": {"+1/0": 1.15, "0/−1": 2.49, "−1/−2": 5.09}, "window": [0.01, 4.81], "at_the_core": {"+1/0": 1.09, "0/−1": 2.39, "−1/−2": 3.92}, "binding_eV_with_the_Fermi_level_at_the_window's_ends": [7.25, 8.29]}}, "by_place": {"about": "r²SCAN's binding at each unlike place that it relaxed, with the charge +1 there and in the perfect crystal.", "columns": ["x from the core's middle (Å)", "y", "the clean site's volume (% over the crystal's)", "nearest atoms", "binding (eV)"], "rows": [[0.2, -0.7, 2.7, "3 C at 1.46–1.53 Å", 7.12], [-2.2, -0.1, 3.8, "4 C at 1.59–1.79 Å", 7.11], [0.1, -2.2, -3.5, "5 C at 1.54–1.89 Å", 6.56], [0.5, 0.0, 4.9, "4 C at 1.45–1.65 Å", 6.25], [-0.6, -0.3, 5.1, "3 C at 1.39–1.47 Å", 5.08]]}, "structures_in_r²SCAN": {"about": "Of the main states. Atoms are given in Å from the guest, with z along the line, and at the core y normal to {111}. The crystal's nearest neighbours are 1.54 Å apart. An interstitial's clean site is the six nearest atoms of the clean cell. A Löwdin charge depends on its basis, and suits only a comparison of the two places.", "clean_core": {"period_ang": 5.03, "in_5.03_ang_of_line": {"rings_of_3_4_5_or_7_atoms": {"5": 4, "7": 8}, "atoms_without_their_four_usual_neighbours": {}}, "shortest_and_longest_bonds_ang": {"C–C": [1.48, 1.71]}, "least_and_greatest_bond_angle_deg": [94, 133]}, "at_the_core": {"ang_from_the_core's_middle": 1.5, "side": "away from the extra half-plane (stretched)", "clean_site's_Voronoi_volume_percent_over_the_crystal's": 7.6, "electron's_potential_energy_at_the_clean_site_over_the_far_atoms'_eV": -0.25, "nearest_atoms": "4 C at 1.61–1.62 Å", "host_atoms_that_moved_over_0.3_bonds": 4, "Lowdin_charge_e": -0.02, "moment_added_to_the_cell_muB": 0.0, "guest's_Hirshfeld_moment_muB": -0.01, "charge_correction_eV": 0.2, "atoms": ["B 0.00 0.00 0.00", "C 1.49 0.61 -0.01", "C -0.84 0.50 -1.28", "C 0.34 -1.58 -0.07", "C -0.84 0.46 1.31", "C -0.58 -2.26 0.81", "C -0.02 0.02 -2.51", "C -0.07 -2.19 -1.30", "C 1.40 2.15 -0.01", "C 2.25 0.10 1.24", "C -0.86 2.07 1.27", "C 2.25 0.09 -1.27", "C -0.86 2.09 -1.27", "C 0.02 0.07 2.62", "C 1.79 -2.04 -0.01", "C -2.40 -0.01 -1.28", "C -2.46 -0.01 1.26"]}, "in_the_perfect_crystal": {"nearest_atoms": "4 C at 1.59–1.62 Å", "host_atoms_that_moved_over_0.3_bonds": 3, "Lowdin_charge_e": -0.04, "moment_added_to_the_cell_muB": 0.0, "guest's_Hirshfeld_moment_muB": 0.01, "charge_correction_eV": 0.21, "atoms": ["B 0.00 0.00 0.00", "C -0.73 0.52 -1.31", "C 1.51 0.52 -0.04", "C 0.01 -1.60 -0.03", "C -0.79 0.31 1.37", "C 2.21 -0.02 1.21", "C -2.16 -0.02 -1.29", "C 0.01 -0.02 -2.55", "C 0.74 -2.10 1.23", "C -0.44 2.39 0.76", "C -1.44 -2.10 -0.03", "C 0.01 -0.12 2.55", "C -2.22 -0.12 1.27", "C 2.21 -0.01 -1.30", "C 0.74 -2.09 -1.28", "C -0.98 1.67 1.69", "C -0.70 2.06 -1.41", "C 1.58 2.06 -0.12"]}}, "run_times": ["r²SCAN relaxation of the host alone in the dipole's cell, with a search for lower electronic states, in our DFT code (576 atoms): 310 s on 8 vCPUs (AMD EPYC).", "a search of a defect's sites and shapes, with the learned potential PET-MAD, 2 runs (576 atoms): 736 to 1,297 s each on 16 vCPUs (AMD EPYC, Intel Xeon).", "r²SCAN relaxation of the defect in the dipole's cell, with a search for lower electronic states, in our DFT code, 27 runs (577 atoms): 14 to 47 s each on one H100.", "relaxations with a learned potential, and not DFT, 22 runs (577 atoms): 9 to 45 s each on one shared H100.", "r²SCAN relaxation of the host after the guest has left, in the dipole's cell, with a search for lower electronic states, in our DFT code, 10 runs (576 atoms): 16 to 83 s each on one H100.", "HSE06 single point of the defect in the dipole's cell, with a search for lower electronic states, in our DFT code, 5 runs (577 atoms): 22 to 35 s each on one H100.", "HSE06 single point of the host alone in the dipole's cell, with a search for lower electronic states, in our DFT code (576 atoms): 22 s on one H200.", "r²SCAN relaxation of carriers that the clean core traps, in the dipole's cell, with a search for lower electronic states, in our DFT code, 2 runs (576 atoms): 314 to 429 s each on 8 vCPUs (AMD EPYC).", "dielectric-dependent r²SCAN hybrid single point of the defect in the dipole's cell, with a search for lower electronic states, in our DFT code (577 atoms): 37 s on one H100.", "dielectric-dependent r²SCAN hybrid single point of the host alone in the dipole's cell, with a search for lower electronic states, in our DFT code (576 atoms): 29 s on one H100.", "r²SCAN relaxation of the host alone in the perfect supercell, with a search for lower electronic states, in our DFT code (576 atoms): 261 s on 8 vCPUs (AMD EPYC).", "r²SCAN relaxation of the defect in the perfect supercell, with a search for lower electronic states, in our DFT code, 21 runs (577 atoms): 14 to 64 s each on one H100.", "HSE06 single point of the defect in the perfect supercell, with a search for lower electronic states, in our DFT code, 4 runs (577 atoms): 22 to 45 s each on one H100.", "HSE06 single point of the host alone in the perfect supercell, with a search for lower electronic states, in our DFT code (576 atoms): 25 s on one H200.", "dielectric-dependent r²SCAN hybrid single point of the defect in the perfect supercell, with a search for lower electronic states, in our DFT code (577 atoms): 27 s on one H100.", "dielectric-dependent r²SCAN hybrid single point of the host alone in the perfect supercell, with a search for lower electronic states, in our DFT code (576 atoms): 42 s on one H200."]}